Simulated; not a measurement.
{"formula": "Na14Mn2O9", "space_group": "P-3", "property": "lattice thermal conductivity", "of": {"temperature_K": 600}, "method": {"name": "the phonons' Boltzmann equation with three-phonon, four-phonon and isotope scattering but none by spins, and wave-like tunnelling between branches, on forces from r²SCAN+U", "program": "The DFT code, phono3py 4.13 and FourPhonon 1.3, with our own scripts for the force constants", "known_error": "In our tests near 300 K, some in PBEsol, crystals that were too anharmonic for this method or had imaginary modes came out at 0.3 to 4 times the measured value."}, "notes": ["The forces are those of the ferromagnetic state that was calculated, at 0 K. Heat that the spins carry is left out, and so is their scattering of phonons. That scattering would lower the lattice's part, above all where the spins are disordered. In our test at 300 K, MnF₂, MnO and MnTe, and NiO and Fe₂O₃ with a U, came out at 0.7 to 1.4 times their measured conductivities, but Cr₂O₃ at 3.4 times.", "An element's sites are numbered in the order in which the structure lists them.", "Wavevectors q are in the reciprocal axes of the conventional cell.", "The remaining notes are on the crystal's structure and ground state.", "In our tests on oxides of divalent Mn or Ni, the gap in r²SCAN with a U was mostly too narrow, by up to 1.8 eV.", "r²SCAN+U can choose the wrong magnetic order, or give one to a crystal that really has none."], "caution": "Some of these results are doubtful; see the notes after them.", "values": {"conductivity_W_per_m_K": null}, "structure": {"cell": {"a": 6.625, "c": 9.287}, "sites": [["Na", "2c", 0, 0, 0.2522], ["Na", "6g", 0.0398, 0.36, 0.0912], ["Na", "6g", 0.0663, 0.6901, 0.4088], ["Mn", "2d", "1/3", "2/3", 0.7379], ["O", "1a", 0, 0, 0], ["O", "2d", "1/3", "2/3", 0.9615], ["O", "6g", 0.0525, 0.6953, 0.6625]], "relaxed_in": "r²SCAN+U (U = 1.7 eV on Mn)", "starting_structure": "a measured one from the Crystallography Open Database"}, "ground_state": {"method": "r²SCAN+U", "program": "dft", "energy_above_hull_meV_per_atom": 0, "magnetic_order": "ferromagnetic"}, "notes_on_the_results": {"notes": ["The conductivity isn't settled, since in displacements as large as thermal motion's at 600 K the cubic forces are 31.0% of the harmonic ones, and we trust force constants of the lattice at rest only up to 30%. The fitted force constants give no imaginary phonon.", "Its phonons' widths are on average 9.6% of their frequencies, where we trust this perturbation theory only up to 8%. The solution itself came to 2.25 W/(m K), as a mean over directions. That and the figures below may be far off, and count as no values. In our tests, crystals that were too anharmonic mostly came out at 0.4 to 0.9 times their measured conductivities, but CuI at 4 times. The force constants were fitted to the forces in 56 randomly displaced supercells, with Born charges found by perturbation theory with PBEsol+U, on the crystal as relaxed in that, with a U of 3.9 eV on Mn.", "By direction, the solution came to 2.29 W/(m K) in the plane of a and b, and 2.19 along c.", "The heat capacity is 2.83 MJ/(m³ K). In displacements as large as classical thermal motion's, the cubic forces are 31% of the harmonic ones. The strongest bonds set that figure, which says little of a loosely held atom. Over all the modes, most of which carry little heat, the phonons' widths are on average 9.6% of their frequencies. Four-phonon collisions make 11% of the scattering of those that carry the heat.", "Half of the heat is carried by phonons below 59 cm⁻¹, and nine tenths below 129, in a spectrum that reaches 501. Half is carried by free paths of over 18 nm, in modes that hold 0.46% of the heat capacity. Half is carried by phonons that are faster than 3.5 km/s, and half by those that live longer than 3.9 ps. These medians follow whichever modes still carry the heat, so more scattering can raise them.", "By frequency, 32% of the heat is carried below 50 cm⁻¹, and from there, in steps of 25 cm⁻¹, the shares are 34, 19, 4, 1, 2, 2 and 2%, with 3% above 225. By branch, counted from the lowest at each wavevector, the first 6 carry 20, 38, 21, 6, 4 and 1%, and the other 69 together 10%.", "These are the 8 modes with the largest shares of the heat on this mesh of 245 wavevectors, each with its number of equivalent wavevectors, its frequency, speed and lifetime, and their joint share: branch 2 at q = (1/7, 0, 0), ×6, 31 cm⁻¹, 3.7 km/s, 22 ps, 11.0%; branch 3 at q = (1/7, 0, 0), ×6, 50 cm⁻¹, 5.9 km/s, 5.2 ps, 6.5%; branch 3 at q = (0, 1/7, 1/5), ×6, 67 cm⁻¹, 5.9 km/s, 3.9 ps, 4.1%; branch 1 at q = (1/7, 0, 0), ×6, 28 cm⁻¹, 3.3 km/s, 8.8 ps, 3.5%; branch 3 at q = (1/7, 0, 1/5), ×6, 66 cm⁻¹, 5.8 km/s, 3.1 ps, 3.2%; branch 2 at q = (1/7, 0, 1/5), ×6, 39 cm⁻¹, 3.6 km/s, 7.7 ps, 3.0%; branch 1 at q = (0, 0, 1/5), ×2, 26 cm⁻¹, 3.5 km/s, 20 ps, 2.7%; branch 2 at q = (0, 0, 1/5), ×2, 26 cm⁻¹, 3.5 km/s, 20 ps, 2.7%. The modes nearest Γ also stand for the longer waves that the mesh misses, so their shares, and those of the lowest frequencies, depend on the mesh.", "It would be 9% higher without four-phonon scattering, the same with one isotope of each element, and the same by relaxation times, which treat every collision as resisting the flow. Tunnelling between modes gives 34% of it, or 0.76 W/(m K), which is left out of the shares of the heat above. Our own correction for the longest sound waves, which phono3py's mesh samples poorly, gives 13% of the conductivity. In grains of 100 nm, whose walls scatter every phonon, it is 1.95 W/(m K), or 87% as much. That includes 0.76 W/(m K) of tunnelling, which was calculated again with the walls' scattering added to the modes' widths. Of the heat in those grains, tunnelling aside, half is carried below 66 cm⁻¹ and nine tenths below 165, and the lowest three branches carry 75%. With tunnelling, the conductivity within such a grain is 1.97 W/(m K) along a, 1.97 along b and 1.91 along c. Tunnelling isn't calculated again for the mean values without four-phonon scattering and with one isotope of each element, but is held at 0.76 W/(m K).", "By the fitted force constants, the lowest optical mode at Γ is 105 cm⁻¹, moving the atoms mostly perpendicular to c, with 45% of its kinetic energy on Na (20% on Na3 and 17% on Na2), 35% on Mn and 19% on O (19% on O3); and the lowest mode of the waves that double the cell, at A, is 60 cm⁻¹, moving the atoms mostly perpendicular to c, with 52% of its kinetic energy on Na (39% on Na3), 25% on Mn and 23% on O (23% on O3). A mode can be low because its atoms are heavy, so these shares needn't show which atom is held most loosely.", "At 600 K its phonons are strongly damped. Heat then also shifts their frequencies, which is left out, and can change the value by a third or more.", "A separate calculation of its harmonic spectrum, by frozen waves, found no imaginary mode at its own wavevectors."]}, "run_times": {"this_property": ["Drawing of randomly displaced supercells: 3 s on 4 vCPUs (AMD EPYC).", "r²SCAN+U single point, 60 runs (spin-polarised): from 19 s (75 atoms, 6 k-points) to 96 s (125 atoms, 12 k-points) on 16 vCPUs (AMD EPYC), summing to 42 min.", "PBEsol+U single point (25 atoms, 24 k-points, spin-polarised): 13 s on 4 vCPUs (AMD EPYC).", "PBEsol+U single point, 2 runs (25 atoms, spin-polarised): 14 s (144 k-points) and 14 s (150 k-points) on 16 vCPUs (AMD EPYC).", "PBEsol+U relaxation (25 atoms, 72 k-points, spin-polarised, 5 steps): 12 s on 16 vCPUs (AMD EPYC).", "PBEsol+U single point with band energies, 2 runs (25 atoms, 150 k-points, spin-polarised): 15 s (bands at 5 k-points) and 23 s (bands at 68 k-points) on 16 vCPUs (AMD EPYC).", "PBEsol+U DFPT permittivity and Born charges with their ground state (25 atoms, 81 k-points, further k-points of its own for the field's response, spin-polarised): 2.8 min on 16 vCPUs (AMD EPYC).", "phono3py and FourPhonon, phonon Boltzmann transport with three-phonon scattering and randomly sampled four-phonon processes, after a fit of force constants to given forces (25 atoms, 245 three-phonon q-points): 8.6 min on 16 vCPUs (AMD EPYC).", "Together these used 14 vCPU-hours."]}}